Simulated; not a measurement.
{"formula": "ZnBe2Te3", "space_group": "Cc", "property": "infrared spectrum", "method": {"name": "r²SCAN, from the harmonic vibrations at Γ and the Born charges", "program": "dft", "known_error": "In our tests of r²SCAN on 200 measured infrared and Raman lines of 41 crystals, half of the frequencies were within 1.6% and nine in ten within 7%, soft ones worst, but no intensity was compared with a measurement."}, "notes": ["By symmetry, the optical modes are 16A′ + 17A″, seen in both Raman and infrared spectra.", "Only a few kinds of bond are examined in naming a mode's motion, so it may also stretch others.", "The lines are at their harmonic, transverse frequencies. Stability away from Γ wasn't calculated. Intensities are areas, averaged over directions and for a mole of the formula as it's written. A relative one has the largest as 100. Brackets give the direction of the field that is absorbed. Only the main shares of the kinetic energy are given.", "The values leave out spin–orbit coupling.", "The remaining notes are on the crystal's structure and ground state.", "The gap in r²SCAN is typically 20 to 30% too narrow, by our tests.", "With spin–orbit coupling a gap in r²SCAN is usually too narrow, so it needn't be nearer the real one than the gap without."], "caution": "Some of these results are doubtful; see the notes after them.", "structure": {"cell": {"a": 7.108, "b": 12.336, "c": 7.1, "beta": 109.23}, "sites": [["Zn", "4a", 0, 0.0858, 0], ["Be", "4a", 0.0001, 0.4168, 0.0009], ["Be", "4a", 0.0013, 0.2538, 0.5014], ["Te", "4a", 0.1082, 0.4181, 0.3688], ["Te", "4a", 0.1328, 0.26, 0.8704], ["Te", "4a", 0.1368, 0.0931, 0.39]], "relaxed_in": "r²SCAN", "starting_structure": "a calculated one from the Alexandria database"}, "values": {"infrared_active_lines": 33, "strongest_line_cm-1": 427, "its_intensity_km_per_mol": 429, "total_intensity_km_per_mol": 1856, "highest_polar_longitudinal_frequency_cm-1": 475, "lines": [{"frequency_cm-1": 59, "symmetry": "A′ (⊥ b)", "relative_intensity": 0, "raman_active": true, "kinetic_energy": "Te 74%, Zn 23%"}, {"frequency_cm-1": 59, "symmetry": "A″ (∥ b)", "relative_intensity": 0, "raman_active": true, "kinetic_energy": "Te 73%, Zn 25%"}, {"frequency_cm-1": 73, "symmetry": "A″ (∥ b)", "relative_intensity": 0, "raman_active": true, "kinetic_energy": "Te 71%, Zn 27%"}, {"frequency_cm-1": 80, "symmetry": "A′ (⊥ b)", "relative_intensity": 0, "raman_active": true, "kinetic_energy": "Te 76%, Zn 21%"}, {"frequency_cm-1": 90, "symmetry": "A′ (⊥ b)", "relative_intensity": 0, "raman_active": true, "kinetic_energy": "Te 81%"}, {"frequency_cm-1": 92, "symmetry": "A″ (∥ b)", "relative_intensity": 0, "raman_active": true, "kinetic_energy": "Te 84%"}, {"frequency_cm-1": 106, "symmetry": "A″ (∥ b)", "relative_intensity": 0, "raman_active": true, "kinetic_energy": "Te 76%, Zn 20%"}, {"frequency_cm-1": 108, "symmetry": "A′ (⊥ b)", "relative_intensity": 0, "raman_active": true, "kinetic_energy": "Te 80%, Zn 17%"}, {"frequency_cm-1": 116, "symmetry": "A′ (⊥ b)", "relative_intensity": 0, "raman_active": true, "kinetic_energy": "Te 83%"}, {"frequency_cm-1": 119, "symmetry": "A″ (∥ b)", "relative_intensity": 0, "raman_active": true, "kinetic_energy": "Te 85%"}, {"frequency_cm-1": 135, "symmetry": "A″ (∥ b)", "relative_intensity": 0, "raman_active": true, "kinetic_energy": "Te 100%"}, {"frequency_cm-1": 137, "symmetry": "A′ (⊥ b)", "relative_intensity": 0, "raman_active": true, "kinetic_energy": "Te 96%"}, {"frequency_cm-1": 139, "symmetry": "A″ (∥ b)", "relative_intensity": 0, "raman_active": true, "kinetic_energy": "Te 98%"}, {"frequency_cm-1": 140, "symmetry": "A′ (⊥ b)", "relative_intensity": 0, "raman_active": true, "kinetic_energy": "Te 99%"}, {"frequency_cm-1": 151, "symmetry": "A″ (∥ b)", "relative_intensity": 0, "raman_active": true, "kinetic_energy": "Te 96%"}, {"frequency_cm-1": 184, "symmetry": "A′ (⊥ b)", "relative_intensity": 8, "raman_active": true, "kinetic_energy": "Zn 64%, Te 36%"}, {"frequency_cm-1": 185, "symmetry": "A″ (∥ b)", "relative_intensity": 11, "raman_active": true, "kinetic_energy": "Zn 60%, Te 40%"}, {"frequency_cm-1": 186, "symmetry": "A″ (∥ b)", "relative_intensity": 3, "raman_active": true, "kinetic_energy": "Zn 62%, Te 38%"}, {"frequency_cm-1": 186, "symmetry": "A′ (⊥ b)", "relative_intensity": 9, "raman_active": true, "kinetic_energy": "Zn 55%, Te 45%"}, {"frequency_cm-1": 186, "symmetry": "A′ (⊥ b)", "relative_intensity": 9, "raman_active": true, "kinetic_energy": "Zn 58%, Te 41%"}, {"frequency_cm-1": 188, "symmetry": "A″ (∥ b)", "relative_intensity": 0, "raman_active": true, "kinetic_energy": "Zn 61%, Te 39%"}, {"frequency_cm-1": 398, "symmetry": "A′ (⊥ b)", "relative_intensity": 25, "raman_active": true, "kinetic_energy": "Be 95%", "motion": "stretches Be–Te"}, {"frequency_cm-1": 400, "symmetry": "A″ (∥ b)", "relative_intensity": 1, "raman_active": true, "kinetic_energy": "Be 95%", "motion": "stretches Be–Te"}, {"frequency_cm-1": 411, "symmetry": "A′ (⊥ b)", "relative_intensity": 10, "raman_active": true, "kinetic_energy": "Be 96%", "motion": "stretches Be–Te"}, {"frequency_cm-1": 415, "symmetry": "A″ (∥ b)", "relative_intensity": 2, "raman_active": true, "kinetic_energy": "Be 97%", "motion": "stretches Be–Te"}, {"frequency_cm-1": 427, "symmetry": "A′ (⊥ b)", "relative_intensity": 100, "raman_active": true, "kinetic_energy": "Be 94%", "motion": "stretches Be–Te"}, {"frequency_cm-1": 431, "symmetry": "A″ (∥ b)", "relative_intensity": 27, "raman_active": true, "kinetic_energy": "Be 96%", "motion": "stretches Be–Te"}, {"frequency_cm-1": 436, "symmetry": "A′ (⊥ b)", "relative_intensity": 60, "raman_active": true, "kinetic_energy": "Be 95%", "motion": "stretches Be–Te"}, {"frequency_cm-1": 442, "symmetry": "A″ (∥ b)", "relative_intensity": 3, "raman_active": true, "kinetic_energy": "Be 97%", "motion": "stretches Be–Te"}, {"frequency_cm-1": 443, "symmetry": "A″ (∥ b)", "relative_intensity": 89, "raman_active": true, "kinetic_energy": "Be 96%", "motion": "stretches Be–Te"}, {"frequency_cm-1": 452, "symmetry": "A′ (⊥ b)", "relative_intensity": 46, "raman_active": true, "kinetic_energy": "Be 98%", "motion": "stretches Be–Te"}, {"frequency_cm-1": 458, "symmetry": "A′ (⊥ b)", "relative_intensity": 19, "raman_active": true, "kinetic_energy": "Be 98%", "motion": "stretches Be–Te"}, {"frequency_cm-1": 469, "symmetry": "A″ (∥ b)", "relative_intensity": 4, "raman_active": true, "kinetic_energy": "Be 99%", "motion": "stretches Be–Te"}]}, "ground_state": {"method": "r²SCAN", "program": "dft", "energy_above_hull_meV_per_atom": 10, "magnetic_order": "none"}, "notes_on_the_results": {"notes": ["The second strongest line, at 443 cm⁻¹, is 89% as strong as the strongest, so a small error could make them change places.", "The Born charges, as means over directions and each element's atoms, are 1.93 for Zn, 1.52 for Be and −1.65 for Te."]}, "run_times": {"this_property": ["r²SCAN DFPT Γ-point phonons, permittivity and Born charges with their ground state (12 atoms, 60 k-points, 5×5×5 k-mesh for the density and further k-points of its own for the field's response): 2.0 min on 16 vCPUs (AMD EPYC)."]}}